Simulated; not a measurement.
{"formula": "V6O5F19", "space_group": "Cm", "property": "band gap", "method": {"name": "HSE06, without phonons or spin–orbit coupling", "program": "dft", "known_error": "In our tests on seven magnetic oxides of Ti or V, HSE06's gap was 0.9 to 2.2 eV wider than the measured one."}, "notes": ["Whether the gap is direct is judged in the zone of the magnetic cell, which is twice as large as the crystal's primitive cell and folds its bands.", "Excitations within a partly filled d shell can absorb light far below this gap.", "The remaining notes are on the crystal's structure and ground state.", "r²SCAN+U+rVV10 can choose the wrong magnetic order, or give one to a crystal that really has none.", "A U can give moments to a compound with one d electron that really has none, as it does the metal SrVO₃, and VO₂, whose ions really pair."], "values": {"band_gap_eV": 3.57, "gap_type": "indirect, but nearly direct", "least_direct_gap_eV": 3.58, "sizes_of_the_largest_moments_within_atomic_spheres_μB": {"V": 0.74}}, "structure": {"cell": {"a": 5.469, "b": 23.8, "c": 5.479, "beta": 91.06}, "sites": [["V", "2a", 0, 0, 0], ["V", "2a", 0.4745, 0, 0.5254], ["V", "4b", 0.0445, 0.1667, 0.544], ["V", "4b", 0.4935, 0.1667, 0.0471], ["O", "2a", 0.269, 0, 0.7275], ["O", "4b", 0.2508, 0.1664, 0.7552], ["O", "4b", 0.2924, 0.1665, 0.2548], ["F", "2a", 0.2608, 0, 0.2423], ["F", "2a", 0.751, 0, 0.7349], ["F", "2a", 0.7695, 0, 0.2287], ["F", "4b", 0.0175, 0.2631, 0.962], ["F", "4b", 0.0215, 0.4035, 0.964], ["F", "4b", 0.0228, 0.072, 0.9634], ["F", "4b", 0.0236, 0.0964, 0.4597], ["F", "4b", 0.0238, 0.4292, 0.4678], ["F", "4b", 0.028, 0.2371, 0.4603], ["F", "4b", 0.2729, 0.3328, 0.2145], ["F", "4b", 0.2729, 0.333, 0.7098]], "relaxed_in": "r²SCAN+U+rVV10 (U = 1 eV on V)", "starting_structure": "a calculated one from the Materials Project"}, "ground_state": {"method": "r²SCAN+U+rVV10", "program": "dft", "energy_above_hull_meV_per_atom": 15, "band_gap_eV": 1.82, "magnetic_order": "antiferromagnetic"}, "notes_on_the_results": {"notes": ["The remaining notes are on the crystal's structure and ground state.", "The crystal's relaxation began in space group P1 with 30 atoms in the primitive cell, and ended within 0.03 Å of the higher symmetry of space group Cm."]}, "run_times": {"this_property": ["HSE06 single point with band energies (60 atoms, 12 k-points, bands at 6 k-points, spin-polarised): 2.4 min on 32 vCPUs (AMD EPYC)."]}}